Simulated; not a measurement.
{"formula": "La3AlCrSe7", "space_group": "P1", "property": "lattice thermal conductivity", "of": {"temperature_K": 600}, "method": {"name": "the phonons' Boltzmann equation with three-phonon, four-phonon and isotope scattering but none by spins, and wave-like tunnelling between branches, on forces from r²SCAN+rVV10", "program": "The DFT code, phono3py 4.13 and FourPhonon 1.3, with our own scripts for the force constants", "known_error": "In our tests near 300 K, some in PBEsol, crystals that were too anharmonic for this method or had imaginary modes came out at 0.3 to 4 times the measured value."}, "notes": ["The crystal is taken as perfectly ordered, and any mixing of its elements on one kind of site, as in a solid solution, would usually lower the conductivity, and greatly if their masses differ widely.", "The forces are those of the antiferromagnetic state that was calculated, at 0 K. Heat that the spins carry is left out, and so is their scattering of phonons. That scattering would lower the lattice's part, above all where the spins are disordered. In our test at 300 K, MnF₂, MnO and MnTe, and NiO and Fe₂O₃ with a U, came out at 0.7 to 1.4 times their measured conductivities, but Cr₂O₃ at 3.4 times.", "An element's sites are numbered in the order in which the structure lists them.", "Wavevectors q are in the reciprocal axes of the conventional cell.", "The remaining notes are on the crystal's structure and ground state.", "Without a U, the gap in r²SCAN+rVV10 of a compound with moments on an open d shell can be several times too narrow.", "r²SCAN+rVV10 can choose the wrong magnetic order, or give one to a crystal that really has none."], "caution": "Some of these results are doubtful; see the notes after them.", "structure": {"cell": {"a": 6.337, "b": 10.546, "c": 10.553, "alpha": 119.78, "beta": 90.26, "gamma": 90.37}, "sites": [["La", "1a", 0, 0, 0], ["La", "1a", 0, 0.9189, 0.5191], ["La", "1a", 0.0013, 0.521, 0.6042], ["La", "1a", 0.4968, 0.3763, 0.2295], ["La", "1a", 0.4996, 0.7721, 0.1458], ["La", "1a", 0.5015, 0.2922, 0.7494], ["Al", "1a", 0.4161, 0.8149, 0.7072], ["Al", "1a", 0.915, 0.4822, 0.042], ["Cr", "1a", 0.2889, 0.1483, 0.3767], ["Cr", "1a", 0.7908, 0.1494, 0.3763], ["Se", "1a", 0.0209, 0.2403, 0.6146], ["Se", "1a", 0.0426, 0.2878, 0.2833], ["Se", "1a", 0.0593, 0.9105, 0.2322], ["Se", "1a", 0.2723, 0.6677, 0.4683], ["Se", "1a", 0.2741, 0.0535, 0.7996], ["Se", "1a", 0.2739, 0.7249, 0.8562], ["Se", "1a", 0.2847, 0.4789, 0.0397], ["Se", "1a", 0.522, 0.385, 0.5203], ["Se", "1a", 0.5418, 0.0063, 0.4662], ["Se", "1a", 0.5584, 0.0547, 0.1413], ["Se", "1a", 0.7712, 0.2438, 0.954], ["Se", "1a", 0.7729, 0.5751, 0.8951], ["Se", "1a", 0.7738, 0.6281, 0.2805], ["Se", "1a", 0.7858, 0.8127, 0.7065]], "relaxed_in": "r²SCAN+rVV10", "starting_structure": "a guess, made by putting other elements into another crystal's structure, and relaxing or resizing it with learned potentials"}, "values": {"conductivity_W_per_m_K": null}, "ground_state": {"method": "r²SCAN+rVV10", "program": "dft", "energy_above_hull_meV_per_atom": 0, "magnetic_order": "antiferromagnetic", "kind_of_order_is_decided_in_this_method": false}, "notes_on_the_results": {"notes": ["The conductivity isn't settled, since at 600 K the calculated widths of its phonons are on average 8.9% of their frequencies, and we trust this perturbation theory only up to 8%. The fitted force constants give no imaginary phonon.", "The solution itself came to 0.47 W/(m K), as a mean over directions. That and the figures below may be far off, and count as no values. In our tests, crystals that were too anharmonic mostly came out at 0.4 to 0.9 times their measured conductivities, but CuI at 4 times. The force constants were fitted to the forces in 142 randomly displaced supercells, with Born charges found by perturbation theory with PBEsol+U, on the crystal as relaxed in that, with a U of 2.8 eV on Cr.", "By direction, the solution came to 0.52 W/(m K) along a, 0.43 along b and 0.44 along c.", "The heat capacity is 1.60 MJ/(m³ K). In displacements as large as classical thermal motion's, the cubic forces are 26% of the harmonic ones. The strongest bonds set that figure, which says little of a loosely held atom. Over all the modes, most of which carry little heat, the phonons' widths are on average 8.9% of their frequencies. Four-phonon collisions make 16% of the scattering of those that carry the heat.", "Half of the heat is carried by phonons below 28 cm⁻¹, and nine tenths below 93, in a spectrum that reaches 402 and whose widest gap runs from 224 to 345. Half is carried by free paths of over 7.2 nm, in modes that hold 0.34% of the heat capacity. Half is carried by phonons that are faster than 2.0 km/s, and half by those that live longer than 3.5 ps. These medians follow whichever modes still carry the heat, so more scattering can raise them.", "By frequency, in steps of 20 cm⁻¹ from zero, the shares of the heat are 25, 44, 12, 6, 4, 3 and 2%, with 4% above 140. By branch, counted from the lowest at each wavevector, the first 6 carry 18, 30, 23, 3, 3 and 2%, and the other 66 together 22%.", "These are the 8 modes with the largest shares of the heat on this mesh of 225 wavevectors, each with its number of equivalent wavevectors, its frequency, speed and lifetime, and their joint share: branch 3 at q = (1/9, 0, 0), ×2, 20 cm⁻¹, 3.4 km/s, 9.9 ps, 5.6%; branch 2 at q = (1/9, 0, 0), ×2, 14 cm⁻¹, 2.3 km/s, 14 ps, 3.7%; branch 2 at q = (0, 1/5, −1/5), ×2, 17 cm⁻¹, 2.2 km/s, 13 ps, 3.6%; branch 3 at q = (0, 1/5, 0), ×2, 28 cm⁻¹, 3.3 km/s, 5.5 ps, 3.6%; branch 3 at q = (0, 1/5, −1/5), ×2, 29 cm⁻¹, 3.4 km/s, 5.1 ps, 3.5%; branch 2 at q = (0, 0, 1/5), ×2, 17 cm⁻¹, 2.2 km/s, 11 ps, 3.2%; branch 3 at q = (0, 0, 1/5), ×2, 28 cm⁻¹, 3.3 km/s, 4.5 ps, 3.0%; branch 2 at q = (0, 1/5, 0), ×2, 17 cm⁻¹, 2.2 km/s, 9.9 ps, 2.8%. The modes nearest Γ also stand for the longer waves that the mesh misses, so their shares, and those of the lowest frequencies, depend on the mesh. The four-phonon rates are sampled at random, so the lifetime and share of a mode that is scattered mostly that way can be far off.", "It would be 9% higher without four-phonon scattering, the same with one isotope of each element, and the same by relaxation times, which treat every collision as resisting the flow. Tunnelling between modes gives 59% of it, or 0.27 W/(m K), which is left out of the shares of the heat above. Our own correction for the longest sound waves, which phono3py's mesh samples poorly, gives 8% of the conductivity. In grains of 100 nm, whose walls scatter every phonon, it is 0.44 W/(m K), or 94% as much. That includes 0.27 W/(m K) of tunnelling, which was calculated again with the walls' scattering added to the modes' widths. Of the heat in those grains, tunnelling aside, half is carried below 29 cm⁻¹ and nine tenths below 103, and the lowest three branches carry 66%. With tunnelling, the conductivity within such a grain is 0.50 W/(m K) along a, 0.41 along b and 0.42 along c. Tunnelling isn't calculated again for the mean values without four-phonon scattering and with one isotope of each element, but is held at 0.27 W/(m K).", "By the fitted force constants, the lowest optical mode at Γ is 41 cm⁻¹, with 56% of its kinetic energy on La (12% on La6 and 11% on La3) and 41% on Se; and the lowest mode of the waves that double the cell, at q = (1/2, 0, 0), is 30 cm⁻¹, with 56% of its kinetic energy on Se (11% on Se9) and 42% on La (14% on La2). Under 40 cm⁻¹ the fit can be off by tens of cm⁻¹, and can hide a weak instability. A mode can be low because its atoms are heavy, so these shares needn't show which atom is held most loosely.", "At 600 K its phonons are strongly damped. Heat then also shifts their frequencies, which is left out, and can change the value by a third or more.", "A separate calculation of its harmonic spectrum, by frozen waves, found no imaginary mode at its own wavevectors.", "The remaining notes are on the crystal's structure and ground state.", "The crystal's relaxation began in space group P6_3 with 24 atoms in the primitive cell, and didn't keep that symmetry.", "The magnetic order is undecided, since the lowest states are too close to rank with confidence.", "The gap depends on the order: in r²SCAN+rVV10 and on the same k-points, another state, with a net moment of 4.0 μB per formula unit, has a gap that is 0.33 eV narrower.", "Against the structure on which the magnetic orders were first compared, the lowest one's relaxation shifts atoms by up to 0.13 Å."]}, "run_times": {"this_property": ["Drawing of randomly displaced supercells: 9 s on 4 vCPUs (AMD EPYC).", "r²SCAN+rVV10 single point, 138 runs (spin-polarised): from 79 s (144 atoms, 2 k-points) to 10 min (240 atoms, 2 k-points) on 16 vCPUs, summing to 9.1 h.", "r²SCAN+rVV10 single point, 8 runs (240 atoms, spin-polarised): from 6.3 min (4 k-points) to 12 min (2×2×2 k-mesh) on 32 vCPUs (Intel Xeon), summing to 72 min.", "PBEsol+U single point, 4 runs (48 atoms, spin-polarised): from 47 s (12 k-points) to 4.3 min (4×4×4 k-mesh) on 16 vCPUs, summing to 9.1 min.", "PBEsol+U search for the lowest filling of the orbitals (48 atoms, 4 k-points, spin-polarised, light settings): 3.2 min on 16 vCPUs (AMD EPYC).", "PBEsol+U relaxation (48 atoms, 3×3×3 k-mesh, spin-polarised, 6 steps): 5.2 min on 16 vCPUs (AMD EPYC).", "PBEsol+U single point with band energies, 3 runs (48 atoms, 36 k-points, spin-polarised): from 3.6 min (bands at 30 k-points) to 8.6 min (bands at 121 k-points) on 16 vCPUs (AMD EPYC), summing to 17 min.", "PBEsol+U DFPT permittivity and Born charges with their ground state (48 atoms, 36 k-points, further k-points of its own for the field's response, spin-polarised): 47 min on 16 vCPUs (AMD EPYC).", "phono3py and FourPhonon, phonon Boltzmann transport with three-phonon scattering and randomly sampled four-phonon processes, after a fit of force constants to given forces (24 atoms, 225 three-phonon q-points): 1.7 h on 16 vCPUs (Intel Xeon).", "Together these used 232 vCPU-hours."]}}